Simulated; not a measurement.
{"formula": "Sr3Cu2RuO9", "space_group": "P-3m1", "property": "lattice thermal conductivity", "of": {"temperature_K": 300}, "method": {"name": "harmonic phonons by finite displacements in r²SCAN", "program": "Our DFT code for the forces and phonopy 4.13 for the interpolation, with our own scripts for the force constants and sums", "known_error": "In our tests of r²SCAN, 11 of 136 crystals with a measured structure had an imaginary mode, and in 7 crystals whose lowest mode was at 20i to 73i cm⁻¹, VASP's lay within 9 cm⁻¹ of it."}, "notes": ["The electrons are smeared by 0.15 eV, which weakens any anomaly that comes from the Fermi surface.", "The k-points can move a metal's low modes far: in our tests a denser mesh raised one by half in one metal, and made a large imaginary one real in another.", "The spectrum is that of this magnetic state, and weak moments that the real metal lacks could hide an instability.", "The remaining notes are on the crystal's structure and ground state.", "Without a U, r²SCAN can turn an insulating oxide or halide with moments into a metal.", "r²SCAN can give a metal moments that are too large, or that the real one lacks, and can choose the wrong order."], "caution": "Some of these results are doubtful; see the notes after them.", "structure": {"cell": {"a": 5.47, "c": 6.757}, "sites": [["Sr", "1a", 0, 0, 0], ["Sr", "2d", "1/3", "2/3", 0.3213], ["Cu", "2d", "1/3", "2/3", 0.8422], ["Ru", "1b", 0, 0, 0.5], ["O", "3e", 0.5, 0, 0], ["O", "6i", 0.1648, 0.8352, 0.6622]], "relaxed_in": "r²SCAN", "starting_structure": "a calculated one from the Alexandria database"}, "values": {"conductivity_W_per_m_K": null}, "ground_state": {"method": "r²SCAN", "program": "our DFT code", "energy_above_hull_meV_per_atom": 54, "magnetic_order": "antiferromagnetic", "kind_of_order_is_decided_in_this_method": false}, "notes_on_the_results": {"notes": ["No conductivity was calculated, since the Boltzmann equation needs every phonon to be real.", "The imaginary modes weren't calculated again with more k-points, although too few can make one where the bands are steep.", "There are imaginary modes at 2 of the 4 wavevectors that were calculated. The lowest calculated mode is 95i cm⁻¹ at A. It has 100% of its kinetic energy on O. O moves furthest. So in r²SCAN the crystal would distort at 0 K, but that functional can invent such a mode in a magnetic metal. In our test it gave a stable ferromagnet (hcp Co) a mode of about 250i cm⁻¹ in two codes, where PBEsol has a real one at 266 cm⁻¹.", "The remaining notes are on the crystal's structure and ground state.", "The magnetic order is undecided, since the lowest states are too close to rank with confidence.", "The ground state leaves out spin–orbit coupling, which is strong on Ru, and can change or remove the moments, and with them the order and any gap."]}, "run_times": {"this_property": ["Our DFT code, r²SCAN single point, 57 runs (spin-polarised): from 21 s (30 atoms, 144 k-points) to 3.6 min (60 atoms, 72 k-points) on 16 vCPUs, summing to 1.8 h.", "phonopy, phonon spectrum and thermal properties from given force constants (15 atoms): 4 s on 4 vCPUs (Intel Xeon).", "phonopy, phonon density of states from given force constants (15 atoms): 2 s on 4 vCPUs (Intel Xeon).", "Together these used 28 vCPU-hours."]}}